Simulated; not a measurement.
{"formula": "FeV3Sb2(PO4)6", "space_group": "P1", "property": "magnetic ground state among collinear orders", "method": {"name": "r²SCAN+U (U = 2.5 eV on Fe and 1 eV on V)", "program": "dft", "known_error": "On oxides and halides with a U in our tests, it told rightly whether a magnet has a net moment or is an antiferromagnet in 158 of 184, missed measured ordered moments by 0.3 μB on average, and gave an order to 10 of 11 that really have none. Its competing phases and elements may have used any of our builds. Put on one zero, their energies agreed within 0.13 meV per atom in nine of ten, but about one magnetic run in fifty ended in another state."}, "notes": ["The moments are spins alone, and a site's is that within a sphere whose radius is about 0.4 of its atom's shortest bond.", "A label such as V3 counts that element's sites, in the structure's order.", "The values with spin–orbit coupling rest on a further run, with no atom moved and the spins started along c. All the others leave it out.", "In our tests on oxides, the gap in r²SCAN with a U missed measured ones by 0.5 eV on average, and was about as often too wide as too narrow.", "With a U, an order of the d orbitals can distort a crystal far more than it really does."], "caution": "Some of these results are doubtful; see the notes after them.", "values": {"magnetic_order": "ferrimagnetic", "kind_of_order_is_decided_in_this_method": false, "net_moment_μB_per_formula_unit": 3.0, "magnetisation_T": 0.074, "site_moments_μB": {"Fe": 3.93, "V3": -1.55, "V2": 1.48, "V1": -1.55, "O24": 0.1, "O5": 0.11, "O20": 0.1, "O7": 0.03, "O3": 0.04, "O22": 0.04}, "with_spin_orbit": {"sizes_of_spin_moments_μB": {"Fe": 3.93, "V": 1.53}, "net_spin_moment_μB_per_formula_unit": 3.0}, "without_it_on_the_same_k_points": {"sizes_of_spin_moments_μB": {"Fe": 3.93, "V": 1.53}, "net_spin_moment_μB_per_formula_unit": 3.0}, "list_of_orders": [{"order": "the ground state's order (spins opposed in all of the Fe–V3 pairs at 4.43 Å, all of the V1–V2 pairs at 4.52 Å, all of the V2–V3 pairs at 5.00 Å, all of the Fe–V1 pairs at 5.00 Å and all of the V2–V3 pairs at 5.04 Å)", "energy_meV_per_magnetic_atom": -6.4}, {"order": "spins opposed in all of the Fe–V3 pairs at 4.43 Å, all of the V1–V2 pairs at 4.52 Å, none of the V2–V3 pairs at 5.00 Å, all of the Fe–V1 pairs at 5.00 Å and none of the V2–V3 pairs at 5.04 Å", "energy_meV_per_magnetic_atom": -6.4}, {"order": "spins opposed in all of the Fe–V3 pairs at 4.43 Å, all of the V1–V2 pairs at 4.52 Å, all of the V2–V3 pairs at 5.00 Å, half of the Fe–V1 pairs at 5.00 Å and none of the V2–V3 pairs at 5.04 Å", "energy_meV_per_magnetic_atom": -6.3}, {"order": "Fe opposed to V (spins opposed in all of the Fe–V3 pairs at 4.43 Å, none of the V1–V2 pairs at 4.52 Å, none of the V2–V3 pairs at 5.00 Å, all of the Fe–V1 pairs at 5.00 Å and none of the V2–V3 pairs at 5.04 Å)", "energy_meV_per_magnetic_atom": -6.2}, {"order": "parallel spins", "energy_meV_per_magnetic_atom": 0}]}, "structure": {"cell": {"a": 8.574, "b": 8.591, "c": 8.87, "alpha": 61.44, "beta": 89.93, "gamma": 60.08}, "sites": [["Fe", "1a", 0, 0, 0], ["V", "1a", 0.2992, 0.3997, 0.9023], ["V", "1a", 0.5074, 0.9882, 0.5132], ["V", "1a", 0.8011, 0.3997, 0.4021], ["Sb", "1a", 0.1349, 0.7271, 0.4128], ["Sb", "1a", 0.6375, 0.7244, 0.9197], ["P", "1a", 0.1182, 0.4772, 0.219], ["P", "1a", 0.1966, 0.8985, 0.7177], ["P", "1a", 0.4049, 0.8992, 0.2168], ["P", "1a", 0.616, 0.1887, 0.7178], ["P", "1a", 0.6955, 0.1875, 0.219], ["P", "1a", 0.9058, 0.4771, 0.7206], ["O", "1a", 0.0431, 0.104, 0.5484], ["O", "1a", 0.0721, 0.4961, 0.7283], ["O", "1a", 0.0946, 0.6766, 0.2143], ["O", "1a", 0.1463, 0.501, 0.0427], ["O", "1a", 0.1762, 0.8887, 0.8925], ["O", "1a", 0.2262, 0.7054, 0.7252], ["O", "1a", 0.2262, 0.8844, 0.2164], ["O", "1a", 0.2836, 0.283, 0.3867], ["O", "1a", 0.3536, 0.1029, 0.0453], ["O", "1a", 0.3912, 0.8814, 0.7138], ["O", "1a", 0.432, 0.3454, 0.7277], ["O", "1a", 0.4438, 0.8878, 0.3906], ["O", "1a", 0.5409, 0.3073, 0.0478], ["O", "1a", 0.5664, 0.7046, 0.2233], ["O", "1a", 0.5918, 0.0181, 0.7133], ["O", "1a", 0.6513, 0.3073, 0.5459], ["O", "1a", 0.6737, 0.0468, 0.3934], ["O", "1a", 0.7263, 0.344, 0.2263], ["O", "1a", 0.7322, 0.6738, 0.7192], ["O", "1a", 0.7809, 0.0454, 0.8902], ["O", "1a", 0.8507, 0.4979, 0.5471], ["O", "1a", 0.8882, 0.0149, 0.2139], ["O", "1a", 0.9305, 0.4995, 0.2281], ["O", "1a", 0.9354, 0.2824, 0.8918]], "relaxed_in": "r²SCAN+U (U = 2.5 eV on Fe and 1 eV on V)", "starting_structure": "a calculated one from the Materials Project"}, "ground_state": {"method": "r²SCAN+U", "program": "dft", "energy_above_hull_meV_per_atom": 50}, "notes_on_the_results": {"notes": ["By their coarse meshes of k-points, the list's energies can be several meV off.", "The crystal's relaxation began in space group R3 with 36 atoms in the primitive cell, and didn't keep that symmetry.", "The magnetic order is undecided, since the lowest states are too close to rank with confidence. One of them has opposed spins and no net moment, and the values are for another. Spins are opposed in all of the Fe–V3 pairs at 4.43 Å and in all of the V1–V2 pairs at 4.52 Å.", "This is the lowest state found from 36 collinear starts. The list's distances and energies, per Fe or V atom, are from rougher runs with fewer k-points, on the structure relaxed from parallel spins. With the two compared states relaxed and with the full k-points, this state lies 6.6 meV per Fe or V atom below parallel spins. The list leaves out further states, from −6.1 up.", "The electrons with a U may settle in several states, and this is the lowest that a search found in this cell. The orbitals with a U have less symmetry than the starting structure, and the atoms were free to follow. A run that starts from free atoms' orbitals, with high parallel spins, ends instead in a metal. That lies 28 meV per atom above the lowest state that a search of the orbitals finds, with both on a starting guess that a learned potential had relaxed and DFT hadn't."]}}